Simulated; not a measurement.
{"formula": "BaAl2(P2O7)2", "space_group": "P-1", "property": "point defect", "of": {"defect": "Si on Al's site"}, "method": {"name": "r²SCAN supercell at one k-point, searched from several starting structures in PBEsol, relaxed in VASP, given its energies by single points in our DFT code, corrected for its size, and set against HSE06's band edges", "program": "VASP 6.6.1 for the supercells' structures, with our DFT code for their energies, our DFT code for the band edges and the permittivity, and pydefect 0.10.1 for the correction", "known_error": "Twenty donors' levels were 0.15 eV from measured ones on average, but the seven deeper than 0.1 eV were 0.4 off and the worst 1.4; formation energies were 0.5 eV off for Schottky and Frenkel pairs, nearly all in halides, and a like calculation of neutral oxygen vacancies was 0.8 eV off. All those tests but the oxygen vacancies' had VASP's energies for the supercells, and not our DFT code's. The cells weren't relaxed again in our DFT code, which would usually change the energies only slightly."}, "notes": ["Charges from +1 to −1 were calculated, in a supercell of 84 atoms whose images lie 9.6 Å apart. There, at one mean-value k-point, away from Γ, VASP relaxed eleven defect structures with PBEsol, and then, with r²SCAN, the best at each charge that the defect held. A relaxation stops, often at its first step in the second functional, once it is predicted to gain under 4 meV more in the first or 8 meV in the second, and that gain is counted. One that runs out of steps may have up to 50 meV left. The size correction (after Kumagai and Oba) uses a static permittivity of 5.5 to 7.7 by axis.", "The remaining notes are on the crystal's structure and ground state.", "The gap in r²SCAN is typically 20 to 30% too narrow, by our tests."], "caution": "Some of these results are doubtful; see the notes after them.", "values": {"host_band_gap_eV": 7.47, "stable_charges": null, "transition_levels": [{"charges": "+1/0", "above_valence_band_eV": null, "below_conduction_band_eV": null}, {"charges": "0/-1", "above_valence_band_eV": null, "below_conduction_band_eV": null}], "formation_energy_with_fermi_level_at_valence_band_top_eV": {"+1": -2.96, "0": null, "-1": 9.63}, "formation_energy_with_fermi_level_in_mid_gap_eV": 0.78, "growth_for_these_energies": {"favours_the_defect": "most", "chemical_potentials_from_elements_at_0_K_eV": {"Si": -2.91, "Al": -4.71}, "in_equilibrium_with": ["elemental P", "solid SiP₂O₇ from the Materials Project", "solid Si₅O(PO₄)₆ from the Materials Project", "solid BaSi(PO₄)₂ from OQMD"]}, "unpaired_electrons": {"+1": 0, "0": 1, "-1": 0}}, "structure": {"cell": {"a": 6.041, "b": 6.088, "c": 7.778, "alpha": 96.59, "beta": 102.3, "gamma": 104.67}, "sites": [["Ba", "1a", 0, 0, 0], ["Al", "2i", 0.3775, 0.6907, 0.2293], ["P", "2i", 0.1808, 0.4648, 0.8073], ["P", "2i", 0.4881, 0.2444, 0.3372], ["O", "2i", 0.0747, 0.6762, 0.2627], ["O", "2i", 0.2259, 0.6382, 0.9772], ["O", "2i", 0.2464, 0.6144, 0.6593], ["O", "2i", 0.3238, 0.3692, 0.2371], ["O", "2i", 0.3328, 0.3001, 0.8288], ["O", "2i", 0.4293, 0.0077, 0.2225], ["O", "2i", 0.4789, 0.2409, 0.5271]], "relaxed_in": "r²SCAN", "starting_structure": "a guess, made by putting other elements into another crystal's structure, and relaxing or resizing it with learned potentials"}, "ground_state": {"method": "r²SCAN", "program": "our DFT code", "energy_above_hull_meV_per_atom": 0, "magnetic_order": "none"}, "notes_on_the_results": {"notes": ["Aligned by the mean electrostatic potential, HSE06's valence-band top lies 0.88 eV below r²SCAN's, and its conduction-band bottom 0.27 eV above r²SCAN's, whose gap is 6.32 eV with the supercell's settings. Unless it is said below, a deep level stays put while those edges move, so its depth changes by that edge's shift.", "The formation energies and levels are from single points in our DFT code with r²SCAN, at the same k-point, on the structures that VASP relaxed: the perfect cell's and the defect's at charges of +1, 0 and −1, and also as the trapped electron distorts it. The elements' energies are our DFT code's too, as the chemical potentials are. The structures, the spins, the orbitals that decide which states count and the relaxation that follows a capture are VASP's. So are r²SCAN's own gap and band edges above.", "The charges' crossing (+1/−1) lies 6.29 eV above the valence-band top.", "At a charge of +1, it has 6 O at 1.76 to 1.82 Å, where Al had 6 O at 1.86 to 1.93 Å. At a charge of −1, it has 3 O at 1.81 to 1.88 Å, where Al had 6 O at 1.86 to 1.93 Å (of which 3 O are now 2.51 to 2.55 Å away), and 3 O atoms have moved 0.6 to 0.8 Å away from the defect's site. At a charge of 0 the defect has the localised electron. 27% of its orbital is on one P, with 53% in all on three O and 12% on one Ba nearby. The P's 4 bonds to O, of 1.51 to 1.59 Å, lengthen by between 0.05 and 0.16 Å. The P moves 0.33 Å relative to those neighbours.", "The following capture's numbers are only for information, and aren't settled, since the energy of one of its two charges isn't. At a charge of 0 the defect can capture a hole from the valence-band top, which frees 5.64 eV. The atoms then move, by 3.6 amu^½ Å in mass-weighted distance, and give 3.01 eV to phonons, so the emission peaks at 2.63 eV. Of that relaxation, 0.43 eV is the correction for the cell's size, mostly for the ions' polarisation beyond it. The motion and its forces are only those within the cell. By the forces that set off that motion, the phonons' mean energy is 76 meV, and so the Huang–Rhys factor is 40. That makes the band 1.13 eV wide at half its height in the cold, and 1.19 eV at 300 K. The two states' parabolas cross 0.58 eV up, which is the classical barrier to capture without light. Any error in HSE06's gap passes into these energies.", "At a charge of 0 the electron is loosely trapped. In our tests such ones came out up to 1.1 eV deeper than in HSE06, so that charge's energy and levels aren't settled.", "These numbers aren't settled, and are only for information. The charges that came out stable are +1, 0 and −1. With the Fermi level at the valence-band top, the formation energy came out at 2.68 eV at a charge of 0. A localised carrier's energy is from an orbital of the distorted cell without it, and moves with its band edge from r²SCAN to HSE06. Counted from the valence-band top, the runs put the level (+1/0) at 5.64 eV and the level (0/−1) at 6.95 eV.", "O₂ is taken as no richer than at 1000 K and 1 bar, and all else is at 0 K. With the Fermi level less than 2.96 eV above the valence-band top its energy is below zero, so it would form until it had pushed the Fermi level back.", "Only the nearest neighbours are listed, so longer bonds may be left out. HSE06 often makes so wide a gap too narrow, by a few tenths of an eV or, in the widest, by over 2 eV, so levels may lie further from one edge or both than is given, and one just inside the true gap may be missed. The edges' error also passes into the formation energies of charged states, and of those with a shallow or localised carrier."]}, "run_times": {"this_property": ["Our DFT code, r²SCAN single point (21 atoms, 45 k-points): 14 s on 4 vCPUs (AMD EPYC).", "Our DFT code, HSE06 single point with band energies (21 atoms, 18 k-points, bands at 2 k-points): 75 s on 16 vCPUs (AMD EPYC).", "Our DFT code, r²SCAN single point with band energies (21 atoms, 80 k-points, bands at 4 k-points): 8 s on 16 vCPUs (AMD EPYC).", "Our DFT code, r²SCAN DFPT Γ-point phonons, permittivity and Born charges with their ground state (21 atoms, 45 k-points, further k-points of its own for the field's response): 46 s on 16 vCPUs (AMD EPYC).", "pydefect, finite-size charge corrections, 19 runs: 2 to 4 s each on 4 vCPUs (AMD EPYC), summing to 52 s.", "Our DFT code, r²SCAN single point, 5 runs (84 atoms, 1 k-point): from 18 s to 46 s (spin-polarised) on 4 vCPUs (Intel Xeon), summing to 2.2 min.", "Our DFT code, r²SCAN single point with band energies (21 atoms, 80 k-points, bands at 14 k-points): 30 s on 4 vCPUs (Intel Xeon).", "Its runs, timed or not, include those on the perfect crystal, and any on an element, but not those behind its hull of competing phases."]}}